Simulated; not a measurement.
{"formula": "Ca2RhPdZn", "space_group": "Imm2", "property": "plasma frequency and Fermi velocity", "method": {"name": "r²SCAN", "program": "The DFT code and BoltzTraP2 26.3.1", "known_error": "In our tests on 28 metals, its plasma frequencies missed the measured ones by 13% in the median and were mostly too high, most of all in the magnets Fe and FeSn, at 1.7 and 2.6 times the measured."}, "notes": ["BoltzTraP2 interpolated the bands from 331 irreducible k-points. The sums over the Fermi surface are at 300 K, without spin–orbit coupling. The plasma frequency is Drude's, unscreened. All electrons are taken to have one mean free path λ, which isn't calculated. Correlations that make electrons heavier are left out."], "structure": {"cell": {"a": 4.139, "b": 8.659, "c": 5.747}, "sites": [["Ca", "4d", 0, 0.2995, 0], ["Rh", "2a", 0, 0, 0.259], ["Pd", "2a", 0, 0, 0.7407], ["Zn", "2b", 0, 0.5, 0.5133]], "relaxed_in": "r²SCAN", "starting_structure": "a calculated one from the Open Quantum Materials Database"}, "values": {"plasma_frequency_eV": 4.64, "rms_fermi_velocity_1e5_m_per_s": 6.96, "resistivity_times_mean_free_path_1e-16_ohm_m2": 16.3, "lowest_plasma_frequency_eV": 3.86, "highest_plasma_frequency_eV": 5.19, "resistivity_times_mean_free_path_along_best_axis_1e-16_ohm_m2": 13.2, "resistivity_times_mean_free_path_along_worst_axis_1e-16_ohm_m2": 22.6}, "ground_state": {"method": "r²SCAN", "program": "dft", "energy_above_hull_meV_per_atom": 0, "magnetic_order": "none"}, "notes_on_the_results": {"notes": ["The plasma frequency is 5.19 eV along a, 4.77 along c and 3.86 along b, with a root mean square of 4.64. On their own k-mesh, these sums have 0.35 states per eV and atom at the Fermi level.", "The resistivity times λ is 13.2 × 10⁻¹⁶ Ω m² along a, 15.7 along c and 22.6 along b, with a harmonic mean of 16.3."]}, "run_times": {"this_property": ["r²SCAN single point with band energies, 3 runs (5 atoms, 576 k-points): from 29 s (bands at 136 k-points) to 39 s (bands at 331 k-points) on 4 vCPUs (AMD EPYC), summing to 1.8 min.", "BoltzTraP2, band interpolation and Boltzmann transport, 2 runs (5 atoms, 3 bands): 8 s (331 irreducible k-points) and 9 s (136 irreducible k-points) on 4 vCPUs (Intel Xeon).", "Together these used 8.2 vCPU-minutes."]}}